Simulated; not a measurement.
{"formula": "Sr2CaTe3", "space_group": "P-3m1", "property": "infrared spectrum", "method": {"name": "r²SCAN+rVV10, from the harmonic vibrations at Γ and the Born charges, with the response to a field in r²SCAN", "program": "dft", "known_error": "In our tests of r²SCAN on 200 measured infrared and Raman lines of 41 crystals, half of the frequencies were within 1.6% and nine in ten within 7%, soft ones worst, but no intensity was compared with a measurement."}, "notes": ["By symmetry, the optical modes are 2A1g + 2Eg, seen in Raman spectra alone; and 3A2u + 3Eu, seen in infrared spectra alone.", "Only a few kinds of bond are examined in naming a mode's motion, so it may also stretch others.", "The lines are at their harmonic, transverse frequencies. Stability away from Γ wasn't calculated. Intensities are areas, averaged over directions and for a mole of the formula as it's written. A relative one has the largest as 100, and is null where symmetry forbids the line. Brackets give the direction of the field that is absorbed. Only the main shares of the kinetic energy are given.", "The values leave out spin–orbit coupling.", "The remaining notes are on the crystal's structure and ground state.", "The gap in r²SCAN+rVV10 is typically 20 to 30% too narrow, by our tests.", "With spin–orbit coupling a gap in r²SCAN+rVV10 is usually too narrow, so it needn't be nearer the real one than the gap without."], "structure": {"cell": {"a": 4.637, "c": 11.369}, "sites": [["Sr", "2d", "1/3", "2/3", 0.3283], ["Ca", "1a", 0, 0, 0], ["Te", "1b", 0, 0, 0.5], ["Te", "2d", "1/3", "2/3", 0.8442]], "relaxed_in": "r²SCAN+rVV10", "starting_structure": "a calculated one from the Open Quantum Materials Database"}, "values": {"infrared_active_lines": 6, "strongest_line_cm-1": 150, "its_intensity_km_per_mol": 520, "total_intensity_km_per_mol": 1159, "highest_polar_longitudinal_frequency_cm-1": 213, "lines": [{"frequency_cm-1": 68, "symmetry": "Eg", "relative_intensity": null, "raman_active": true, "kinetic_energy": "Te 63%, Sr 37%"}, {"frequency_cm-1": 72, "symmetry": "Eu (⊥ c)", "relative_intensity": 0, "raman_active": false, "kinetic_energy": "Te 80%"}, {"frequency_cm-1": 92, "symmetry": "A1g", "relative_intensity": null, "raman_active": true, "kinetic_energy": "Te 78%, Sr 22%"}, {"frequency_cm-1": 95, "symmetry": "A2u (∥ c)", "relative_intensity": 1, "raman_active": false, "kinetic_energy": "Te 87%"}, {"frequency_cm-1": 112, "symmetry": "Eg", "relative_intensity": null, "raman_active": true, "kinetic_energy": "Sr 63%, Te 37%", "motion": "stretches Sr–Te"}, {"frequency_cm-1": 119, "symmetry": "Eu (⊥ c)", "relative_intensity": 50, "raman_active": false, "kinetic_energy": "Sr 60%, Te 37%", "motion": "stretches Sr–Te"}, {"frequency_cm-1": 130, "symmetry": "A2u (∥ c)", "relative_intensity": 61, "raman_active": false, "kinetic_energy": "Sr 53%, Te 40%", "motion": "stretches Sr–Te"}, {"frequency_cm-1": 150, "symmetry": "Eu (⊥ c)", "relative_intensity": 100, "raman_active": false, "kinetic_energy": "Ca 80%, Te 19%", "motion": "stretches Ca–Te"}, {"frequency_cm-1": 161, "symmetry": "A1g", "relative_intensity": null, "raman_active": true, "kinetic_energy": "Sr 78%, Te 22%", "motion": "stretches Sr–Te"}, {"frequency_cm-1": 203, "symmetry": "A2u (∥ c)", "relative_intensity": 10, "raman_active": false, "kinetic_energy": "Ca 82%", "motion": "stretches Ca–Te"}]}, "ground_state": {"method": "r²SCAN+rVV10", "program": "dft", "energy_above_hull_meV_per_atom": 6, "magnetic_order": "none"}, "notes_on_the_results": {"notes": ["The Born charges, as means over directions and each element's atoms, are 2.37 for Sr, 2.34 for Ca and −2.36 for Te."]}, "run_times": {"this_property": ["r²SCAN+rVV10 finite-difference Γ-point phonons with their ground state (6 atoms, 72 k-points): 18 s on 16 vCPUs (AMD EPYC).", "r²SCAN DFPT permittivity and Born charges with their ground state (6 atoms, 72 k-points, further k-points of its own for the field's response): 29 s on 4 vCPUs (AMD EPYC).", "Together these used 6.7 vCPU-minutes."]}}